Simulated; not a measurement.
{"formula": "CdTe", "space_group": "F-43m", "property": "the electronic and static permittivities, Born charges and optical vibrations at Γ", "method": {"name": "the dielectric response, starting from the crystal as relaxed in HSEsol", "program": "our DFT code", "run_in": "HSEsol", "as_run": ["Our DFT code calculated the response to a field and the vibrations at Γ by perturbation theory in HSEsol, for the relaxed crystal."], "by_quantity": ["birefringence: HSEsol, of the electrons alone, at long wavelengths; in size", "refractive index: HSEsol, of the electrons alone, at long wavelengths"], "in_general": "Perturbation theory gives the electronic permittivity and, except in most magnets, the Born charges. Where it can't take the ground state's functional, another stands in. Harmonic vibrations give the ions' part. Against measurements, r²SCAN's electronic permittivity was typically 5% off (HSE06's 2%), at worst 31% high or 66% low, and the top frequency 3%. Across 120 crystals, r²SCAN's static permittivity was typically 4% off below 20, and 21% above. Our DFT code gives the electrons' response and force constants. A repeat uses VASP. Our own scripts take slopes where runs give only forces or Berry phases, impose symmetry and sum rules, find the modes, and apply Gonze and Lee's formulas."}, "notes": ["Our DFT code calculated the response to a field and the vibrations at Γ by perturbation theory in HSEsol, for the relaxed crystal."], "values": {"electronic_permittivity": 7.21, "static_permittivity": 9.9, "refractive_index": 2.684, "birefringence": 0, "lowest_optical_vibration_at_Γ_in_cm⁻¹": 144, "highest_vibration_at_Γ_without_the_longitudinal_shift_in_cm⁻¹": 144, "highest_vibration_at_Γ_with_the_longitudinal_shift_in_cm⁻¹": 169}, "structure": {"cell": {"a": 6.477}, "sites": [["Cd", "4a", 0, 0, 0], ["Te", "4c", 0.25, 0.25, 0.25]], "relaxed_in": "HSEsol", "starting_structure": "a measured one from the Crystallography Open Database"}, "notes_on_the_results": {"notes": ["Electronic permittivity ε∞, with the ions held: 7.21. Well below the gap and above the vibrations, the mean gives a refractive index of 2.684.", "Born charges in e, as means over directions: Cd +2.17, Te −2.17.", "Static permittivity, with the ions free and the cell held: 9.95. The ions' part comes from the vibration at 144 cm⁻¹, whose kinetic energy is 53% Cd and 47% Te.", "Optical vibrations at Γ, without the longitudinal shift, in cm⁻¹: 144* (×3). Those marked * are infrared-active. With the field that a long polar wave brings, the highest frequency in any direction is 169 cm⁻¹."]}, "run_times": {"this_calculation": ["Our DFT code, HSEsol DFPT Γ-point phonons with their ground state (2 atoms, 7×7×7 k-mesh): 4.0 min on 16 vCPUs (Intel Xeon).", "Our DFT code, HSEsol single point (2 atoms, 5×5×5 k-mesh): 16 s on 16 vCPUs (Intel Xeon).", "Our DFT code, HSEsol DFPT permittivity and Born charges with their ground state (2 atoms, 5×5×5 k-mesh, 8×8×8 non-uniform k-mesh for the field's response in a reduced basis, 3×3×3 k-mesh for the exact exchange in that response): 4.1 min on 16 vCPUs (Intel Xeon).", "Together these used 2.2 vCPU-hours."]}}